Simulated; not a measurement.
{"formula": "YPd3", "space_group": "Pm-3m", "property": "Bader charges", "method": {"name": "r²SCAN, with Bader's analysis of the density", "program": "our DFT code", "known_error": "In our tests on over 100 crystals, our DFT code's and VASP's mean charges of an element differed by 0.01 e in the median, and by about 0.3 e at most, in perchlorates, where our DFT code's match a calculation with all the electrons."}, "notes": ["A Bader charge is not an oxidation state: in a salt it's usually smaller, and in an alloy it also counts how the atoms share the space.", "Our own script averages the atoms' charges, and gives any maximum of the density on a bond between two like atoms of a non-metal or metalloid to those atoms.", "Electrons between the atoms, as in an electride, count as an atom's unless the density has a maximum there."], "values": {"mean_charges_e": {"Y": 1.74, "Pd": -0.58}, "mean_basin_volumes_Å3": {"Y": 13.2, "Pd": 18.5}}, "structure": {"cell": {"a": 4.095}, "sites": [["Y", "1a", 0, 0, 0], ["Pd", "3c", 0, 0.5, 0.5]], "relaxed_in": "r²SCAN", "starting_structure": "a measured one from the Crystallography Open Database"}, "ground_state": {"method": "r²SCAN", "program": "our DFT code", "energy_above_hull_meV_per_atom": 0, "magnetic_order": "none"}, "run_times": {"this_property": ["Our DFT code, r²SCAN single point with Bader charges (4 atoms, 3,456 k-points): 10 s on 4 vCPUs (AMD EPYC)."]}}